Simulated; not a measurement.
{"material": "amorphous Zn₀.₉Hf₀.₁O₁.₁ on Ge", "family": "amorphous insulators on silicon, germanium and other cubic channels", "design": {"channel": "Ge", "host": "Zn", "guest": "Hf", "share": 0.1, "nitrogen": 0}, "what": "one periodic stack of amorphous Zn₀.₉Hf₀.₁O₁.₁ and Ge(001), with two interfaces", "formula": "Hf8Zn70Ge88O102", "method": "A stack is periodic, with two abrupt interfaces on Ge(001), and has no native oxide, interlayer, hydrogen or fixed charge. The insulator has just enough extra anions to take the electrons of the faces' cut bonds. The insulator was melted and quenched between the faces by the learned potential PET-MAD, with every mass set to 25 u, under restraints that keep the channel whole, its back bonds free of anions, the anions apart and the film unpolarised. Then r²SCAN relaxed it for up to about eight steps at one k-point, with the channel's inner planes held, and lined up the two sides by the potentials at their atoms. The insulator's edges are medians over 6 cells of the glass alone, which PET-MAD quenched and r²SCAN relaxed. They are from PBE0 with 1/ε∞ of exact exchange, in one snapshot of PET-MAD's zero-point and 300 K vibrations. The channel's edges are HSE06's at r²SCAN's lattice, with the valence edge raised as spin–orbit coupling raises r²SCAN's. The code is our DFT code, but for the channel's lattice and spin–orbit shift and the glass's ε∞, which are VASP's.", "check_against_measurements": {"summary": "This method failed its check, against internal photoemission from one group on 12 channels and photoemission from seven groups on silicon. Between channels, a change in the insulator's conduction edge over the channel's valence edge was 0.68 eV off (root mean square), where 0.5 was allowed and predicting no change gives 0.70. A change of insulator was 0.69 eV off for electrons, against 0.64, and 0.87 for holes, against 0.92. Without silica, both were about twice as far off as predicting no change. Against internal photoemission, the conduction edges of insulators other than silica lay 0.5 eV too low on silicon, on average, and 0.5 eV too high on germanium. Barriers for holes were 0.7 eV too high on average, and Al₂O₃'s and HfO₂'s on silicon 0.9 to 2.3 eV too high. Nine of the alloy channels weren't compared, SiGe among them. The channel's gap, which the barrier for electrons subtracts, is unchecked, as are the density, the permittivity and the bonds.", "properties": {}}, "caveats": ["The potential feels no long-range field, and it sets where the ions near the interface end up, and so the interface's dipole. Melting eight pairs again in r²SCAN moved their mean barriers by up to 0.7 eV, and the standard errors leave that out.", "A stack has a gap if r²SCAN gives it over 0.3 eV at its one k-point. The others are averaged in, and the mean is unsound if they are the majority.", "By our own rule, a cell is partly crystallised if its cations' strongest Bragg peak is over half a perfect crystal's. Glassy ones have 0.15 to 0.4 of it, and some lie between.", "The hybrid's gaps of these glasses can miss those of real films by about 2 eV either way. Silica's is 9.9 eV against a measured 8.9 (Afanas'ev and Stesmans, 2000)."], "this_stack": {"electron_barrier_ev": 0.652, "hole_barrier_ev": 2.109, "r2scan_gap_at_one_k_point_ev": 0.87}, "mean_of_all_stacks": {"electron_barrier_ev": 0.421, "hole_barrier_ev": 2.34, "percent_with_a_gap": 80.0}, "partly_crystallised": false, "strongest_bragg_peak_of_the_cations": 0.236, "mean_atom_of_the_channel_faces": {"bonds_to_insulator_anions": 2.0, "bonds_to_insulator_cations": 0.0, "bonds_along_the_face": 0.0, "share_with_under_four_bonds": 0.0}, "largest_force_left_ev_angstrom": 0.111, "quench_ps": 15.3, "structure_from_learned_potential": {"lattice_angstrom": [[11.361, 0.0, 0.0], [0.0, 11.361, 0.0], [0.0, 0.0, 34.222]], "sites_fractional": [["Ge", 0.0286, 0.0046, 0.4164], ["Ge", 0.2397, 0.2181, 0.4119], ["Ge", 0.0382, 0.5099, 0.4204], ["Ge", 0.2517, 0.7331, 0.4192], ["Ge", 0.5264, 0.027, 0.4138], ["Ge", 0.7521, 0.2195, 0.4229], ["Ge", 0.5316, 0.5101, 0.415], ["Ge", 0.7524, 0.7278, 0.409], ["Ge", 0.1327, 0.37, 0.3751], ["Ge", 0.3876, 0.1268, 0.3703], ["Ge", 0.1383, 0.8682, 0.3754], ["Ge", 0.3829, 0.6185, 0.3757], ["Ge", 0.6429, 0.3649, 0.3774], ["Ge", 0.8836, 0.1165, 0.3761], ["Ge", 0.6333, 0.8773, 0.3748], ["Ge", 0.8942, 0.6108, 0.374], ["Ge", 0.9991, 0.2516, 0.3339], ["Ge", 0.255, 0.9993, 0.3325], ["Ge", 0.005, 0.7505, 0.3333], ["Ge", 0.2525, 0.4994, 0.3334], ["Ge", 0.5078, 0.2579, 0.3322], ["Ge", 0.7538, 0.0015, 0.3328], ["Ge", 0.5013, 0.7526, 0.334], ["Ge", 0.7559, 0.4966, 0.3333], ["Ge", 0.125, 0.125, 0.2905], ["Ge", 0.375, 0.375, 0.2905], ["Ge", 0.125, 0.625, 0.2905], ["Ge", 0.375, 0.875, 0.2905], ["Ge", 0.625, 0.125, 0.2905], ["Ge", 0.875, 0.375, 0.2905], ["Ge", 0.625, 0.625, 0.2905], ["Ge", 0.875, 0.875, 0.2905], ["Ge", 0.0, 0.0, 0.249], ["Ge", 0.25, 0.25, 0.249], ["Ge", 0.0, 0.5, 0.249], ["Ge", 0.25, 0.75, 0.249], ["Ge", 0.5, 0.0, 0.249], ["Ge", 0.75, 0.25, 0.249], ["Ge", 0.5, 0.5, 0.249], ["Ge", 0.75, 0.75, 0.249], ["Ge", 0.125, 0.375, 0.2075], ["Ge", 0.375, 0.125, 0.2075], ["Ge", 0.125, 0.875, 0.2075], ["Ge", 0.375, 0.625, 0.2075], ["Ge", 0.625, 0.375, 0.2075], ["Ge", 0.875, 0.125, 0.2075], ["Ge", 0.625, 0.875, 0.2075], ["Ge", 0.875, 0.625, 0.2075], ["Ge", 0.0, 0.25, 0.166], ["Ge", 0.25, 0.0, 0.166], ["Ge", 0.0, 0.75, 0.166], ["Ge", 0.25, 0.5, 0.166], ["Ge", 0.5, 0.25, 0.166], ["Ge", 0.75, 0.0, 0.166], ["Ge", 0.5, 0.75, 0.166], ["Ge", 0.75, 0.5, 0.166], ["Ge", 0.125, 0.125, 0.1245], ["Ge", 0.375, 0.375, 0.1245], ["Ge", 0.125, 0.625, 0.1245], ["Ge", 0.375, 0.875, 0.1245], ["Ge", 0.625, 0.125, 0.1245], ["Ge", 0.875, 0.375, 0.1245], ["Ge", 0.625, 0.625, 0.1245], ["Ge", 0.875, 0.875, 0.1245], ["Ge", 0.002, 0.0011, 0.0815], ["Ge", 0.2479, 0.2483, 0.0836], ["Ge", 0.9945, 0.5064, 0.0819], ["Ge", 0.2501, 0.7515, 0.0817], ["Ge", 0.4995, 0.0033, 0.0821], ["Ge", 0.7509, 0.2481, 0.0818], ["Ge", 0.501, 0.506, 0.082], ["Ge", 0.7498, 0.7482, 0.0807], ["Ge", 0.1215, 0.3755, 0.045], ["Ge", 0.3686, 0.1256, 0.0407], ["Ge", 0.1268, 0.8757, 0.0394], ["Ge", 0.3802, 0.6349, 0.0392], ["Ge", 0.6287, 0.3807, 0.0419], ["Ge", 0.8789, 0.1259, 0.0393], ["Ge", 0.6277, 0.8809, 0.0409], ["Ge", 0.8734, 0.6264, 0.0354], ["Ge", 0.9884, 0.273, 0.0004], ["Ge", 0.2626, 0.9876, 0.9965], ["Ge", 0.9918, 0.7685, 0.9951], ["Ge", 0.2603, 0.486, 0.0063], ["Ge", 0.4762, 0.2773, 0.0056], ["Ge", 0.7762, 0.9788, 0.9991], ["Ge", 0.4851, 0.786, 0.9972], ["Ge", 0.7663, 0.4763, 0.9945], ["O", 0.3111, 0.2684, 0.5353], ["O", 0.6275, 0.6356, 0.4243], ["O", 0.5738, 0.7526, 0.7174], ["Zn", 0.9769, 0.8004, 0.5602], ["O", 0.8101, 0.915, 0.7708], ["Zn", 0.0702, 0.2056, 0.692], ["Zn", 0.0508, 0.8753, 0.8481], ["O", 0.2069, 0.5207, 0.9599], ["Zn", 0.5466, 0.6515, 0.9109], ["O", 0.7648, 0.474, 0.6252], ["O", 0.6359, 0.8513, 0.5774], ["O", 0.1374, 0.6278, 0.4355], ["O", 0.1538, 0.1456, 0.5989], ["O", 0.4082, 0.8175, 0.5544], ["O", 0.5375, 0.8838, 0.6431], ["O", 0.5341, 0.2331, 0.9607], ["Zn", 0.2808, 0.6069, 0.707], ["O", 0.0527, 0.4085, 0.5527], ["Zn", 0.7338, 0.82, 0.7234], ["O", 0.2922, 0.5037, 0.5059], ["Zn", 0.0916, 0.5852, 0.9217], ["Zn", 0.3637, 0.3682, 0.6895], ["Hf", 0.4884, 0.9706, 0.5891], ["O", 0.4977, 0.6096, 0.6162], ["Zn", 0.7643, 0.3668, 0.579], ["Zn", 0.3192, 0.5874, 0.6259], ["O", 0.9656, 0.0985, 0.719], ["O", 0.5155, 0.3505, 0.6619], ["O", 0.4061, 0.5152, 0.7294], ["Zn", 0.7826, 0.5319, 0.8909], ["O", 0.7136, 0.4196, 0.8502], ["O", 0.5143, 0.4788, 0.4644], ["Zn", 0.6192, 0.1323, 0.5029], ["Zn", 0.5604, 0.5928, 0.7377], ["O", 0.6271, 0.6042, 0.5311], ["Zn", 0.2159, 0.4012, 0.5403], ["O", 0.7125, 0.488, 0.9459], ["Zn", 0.5803, 0.4636, 0.624], ["O", 0.3716, 0.3853, 0.9885], ["Zn", 0.2731, 0.6818, 0.8594], ["O", 0.2198, 0.5379, 0.8839], ["Zn", 0.2089, 0.6407, 0.4958], ["O", 0.3278, 0.726, 0.8041], ["Hf", 0.7219, 0.8989, 0.6291], ["O", 0.8872, 0.879, 0.9816], ["Zn", 0.3323, 0.4584, 0.9239], ["O", 0.9824, 0.7317, 0.8296], ["O", 0.8383, 0.7866, 0.5306], ["Zn", 0.9062, 0.7641, 0.7823], ["O", 0.2179, 0.6307, 0.5842], ["Zn", 0.9853, 0.5603, 0.8378], ["Zn", 0.4313, 0.4189, 0.7763], ["O", 0.5003, 0.0333, 0.5329], ["O", 0.5985, 0.3307, 0.5862], ["O", 0.3068, 0.8562, 0.7359], ["Zn", 0.3925, 0.3705, 0.4872], ["O", 0.8583, 0.7081, 0.7313], ["O", 0.3582, 0.976, 0.8204], ["Zn", 0.441, 0.1851, 0.9133], ["O", 0.4662, 0.0183, 0.8994], ["O", 0.0537, 0.0255, 0.8155], ["Zn", 0.9094, 0.0845, 0.4931], ["O", 0.3009, 0.771, 0.4672], ["O", 0.4242, 0.9934, 0.4492], ["Zn", 0.4022, 0.1273, 0.7332], ["O", 0.2304, 0.2398, 0.8107], ["Zn", 0.0053, 0.1238, 0.8596], ["O", 0.7198, 0.0241, 0.954], ["O", 0.9541, 0.5014, 0.8941], ["O", 0.1023, 0.8795, 0.5824], ["O", 0.8617, 0.1949, 0.8849], ["Zn", 0.9443, 0.7839, 0.4828], ["O", 0.8785, 0.9658, 0.6119], ["O", 0.5255, 0.0004, 0.7512], ["O", 0.5623, 0.7726, 0.9523], ["O", 0.1365, 0.111, 0.4307], ["Zn", 0.803, 0.0915, 0.5772], ["Zn", 0.6072, 0.3323, 0.7109], ["O", 0.0427, 0.2471, 0.9535], ["O", 0.4311, 0.1438, 0.6068], ["Zn", 0.1778, 0.022, 0.5627], ["O", 0.2902, 0.2643, 0.4571], ["Zn", 0.0296, 0.2591, 0.5945], ["O", 0.5768, 0.2541, 0.884], ["O", 0.3404, 0.7155, 0.6667], ["O", 0.6865, 0.6619, 0.8764], ["Zn", 0.1895, 0.2602, 0.758], ["O", 0.0592, 0.7408, 0.9487], ["Zn", 0.317, 0.8788, 0.6736], ["Hf", 0.4257, 0.8726, 0.7801], ["O", 0.8813, 0.3755, 0.9834], ["Zn", 0.6242, 0.4354, 0.5132], ["Zn", 0.0933, 0.4327, 0.6757], ["O", 0.8912, 0.5226, 0.7869], ["O", 0.9679, 0.9514, 0.4612], ["O", 0.0613, 0.8551, 0.7514], ["O", 0.8007, 0.4456, 0.527], ["Zn", 0.5339, 0.409, 0.8568], ["Zn", 0.2564, 0.7946, 0.5837], ["Zn", 0.9616, 0.0015, 0.7664], ["Zn", 0.8148, 0.1041, 0.696], ["O", 0.9996, 0.302, 0.6491], ["O", 0.3085, 0.2895, 0.9057], ["O", 0.2494, 0.4828, 0.6648], ["O", 0.4365, 0.7358, 0.875], ["Zn", 0.7335, 0.2485, 0.8523], ["O", 0.4581, 0.2852, 0.739], ["O", 0.3754, 0.8884, 0.9807], ["Zn", 0.5459, 0.9584, 0.6957], ["O", 0.6353, 0.1188, 0.4404], ["Zn", 0.841, 0.3585, 0.6615], ["Zn", 0.0584, 0.487, 0.7643], ["O", 0.1993, 0.0301, 0.9507], ["O", 0.9216, 0.6325, 0.5843], ["Zn", 0.5784, 0.0729, 0.8597], ["O", 0.2013, 0.8378, 0.8776], ["Zn", 0.1116, 0.8948, 0.9238], ["O", 0.9888, 0.9755, 0.8934], ["Hf", 0.8727, 0.627, 0.6401], ["Zn", 0.5001, 0.6672, 0.8274], ["Hf", 0.2222, 0.3691, 0.8496], ["O", 0.8774, 0.2435, 0.567], ["Zn", 0.2224, 0.0693, 0.8075], ["O", 0.6964, 0.9503, 0.8804], ["O", 0.7644, 0.049, 0.5215], ["Hf", 0.4023, 0.907, 0.4996], ["O", 0.579, 0.8257, 0.8077], ["Zn", 0.1641, 0.9691, 0.7239], ["Zn", 0.6852, 0.8091, 0.8524], ["O", 0.1602, 0.9814, 0.6671], ["O", 0.5689, 0.8366, 0.4913], ["Zn", 0.4635, 0.2445, 0.5589], ["O", 0.1305, 0.6235, 0.7358], ["Zn", 0.1967, 0.7485, 0.7689], ["Zn", 0.5881, 0.2149, 0.6322], ["O", 0.4933, 0.4886, 0.9097], ["O", 0.9308, 0.5103, 0.6823], ["O", 0.3196, 0.9438, 0.6101], ["Zn", 0.7989, 0.6188, 0.5418], ["Hf", 0.2813, 0.1092, 0.6399], ["Zn", 0.6998, 0.8869, 0.524], ["O", 0.6866, 0.4678, 0.7335], ["Zn", 0.0339, 0.9122, 0.6349], ["O", 0.1153, 0.4666, 0.8168], ["O", 0.7991, 0.7399, 0.4572], ["Zn", 0.6228, 0.6838, 0.4804], ["O", 0.9951, 0.4459, 0.4648], ["Zn", 0.8298, 0.029, 0.9072], ["Zn", 0.0209, 0.7351, 0.7095], ["O", 0.3867, 0.4146, 0.8301], ["O", 0.7365, 0.7292, 0.6465], ["Zn", 0.5939, 0.9285, 0.9277], ["O", 0.7247, 0.9614, 0.6874], ["O", 0.7302, 0.2398, 0.6793], ["O", 0.826, 0.2434, 0.4681], ["O", 0.2381, 0.0977, 0.7501], ["Zn", 0.5355, 0.7014, 0.5682], ["Zn", 0.3642, 0.9007, 0.8739], ["O", 0.2542, 0.003, 0.5147], ["O", 0.0387, 0.1915, 0.5066], ["O", 0.0898, 0.3564, 0.7296], ["O", 0.6636, 0.1329, 0.8172], ["O", 0.5642, 0.55, 0.7953], ["Hf", 0.9415, 0.3415, 0.5082], ["Zn", 0.2152, 0.1644, 0.4988], ["Zn", 0.8396, 0.5379, 0.7306], ["Zn", 0.6709, 1.0, 0.7848], ["Zn", 0.6018, 0.3638, 0.9301], ["Zn", 0.9604, 0.327, 0.9069], ["O", 0.5482, 0.2854, 0.5085], ["O", 0.9912, 0.7537, 0.6555], ["O", 0.0973, 0.258, 0.8774], ["O", 0.3966, 0.0398, 0.6829], ["Zn", 0.7254, 0.4914, 0.7984], ["O", 0.2408, 0.2354, 0.6778], ["Zn", 0.1805, 0.1909, 0.926], ["O", 0.0608, 0.6983, 0.5153], ["Zn", 0.5191, 0.7179, 0.6625], ["Zn", 0.0728, 0.5818, 0.5616], ["O", 0.653, 0.066, 0.6083]]}, "structure_after_r2scan": {"lattice_angstrom": [[11.361, 0.0, 0.0], [0.0, 11.361, 0.0], [0.0, 0.0, 34.222]], "sites_fractional": [["Ge", 0.0206, 0.005, 0.4157], ["Ge", 0.2347, 0.2165, 0.4131], ["Ge", 0.0313, 0.5089, 0.4184], ["Ge", 0.2447, 0.7322, 0.4163], ["Ge", 0.5199, 0.0258, 0.4128], ["Ge", 0.7442, 0.2186, 0.4213], ["Ge", 0.526, 0.51, 0.4129], ["Ge", 0.7462, 0.7263, 0.408], ["Ge", 0.1304, 0.3679, 0.3752], ["Ge", 0.3826, 0.1275, 0.3704], ["Ge", 0.1322, 0.8695, 0.3749], ["Ge", 0.3785, 0.6182, 0.3744], ["Ge", 0.6386, 0.3654, 0.3766], ["Ge", 0.8782, 0.1165, 0.3755], ["Ge", 0.6296, 0.8765, 0.3747], ["Ge", 0.8889, 0.6119, 0.3731], ["Ge", 0.9975, 0.2502, 0.3333], ["Ge", 0.2525, 0.9986, 0.332], ["Ge", 0.0029, 0.7497, 0.3323], ["Ge", 0.2495, 0.4973, 0.3325], ["Ge", 0.5051, 0.2558, 0.3315], ["Ge", 0.7508, 0.9998, 0.332], ["Ge", 0.4999, 0.7514, 0.3331], ["Ge", 0.7534, 0.4954, 0.3323], ["Ge", 0.125, 0.125, 0.2905], ["Ge", 0.375, 0.375, 0.2905], ["Ge", 0.125, 0.625, 0.2905], ["Ge", 0.375, 0.875, 0.2905], ["Ge", 0.625, 0.125, 0.2905], ["Ge", 0.875, 0.375, 0.2905], ["Ge", 0.625, 0.625, 0.2905], ["Ge", 0.875, 0.875, 0.2905], ["Ge", 0.0, 0.0, 0.249], ["Ge", 0.25, 0.25, 0.249], ["Ge", 0.0, 0.5, 0.249], ["Ge", 0.25, 0.75, 0.249], ["Ge", 0.5, 0.0, 0.249], ["Ge", 0.75, 0.25, 0.249], ["Ge", 0.5, 0.5, 0.249], ["Ge", 0.75, 0.75, 0.249], ["Ge", 0.125, 0.375, 0.2075], ["Ge", 0.375, 0.125, 0.2075], ["Ge", 0.125, 0.875, 0.2075], ["Ge", 0.375, 0.625, 0.2075], ["Ge", 0.625, 0.375, 0.2075], ["Ge", 0.875, 0.125, 0.2075], ["Ge", 0.625, 0.875, 0.2075], ["Ge", 0.875, 0.625, 0.2075], ["Ge", 0.0, 0.25, 0.166], ["Ge", 0.25, 0.0, 0.166], ["Ge", 0.0, 0.75, 0.166], ["Ge", 0.25, 0.5, 0.166], ["Ge", 0.5, 0.25, 0.166], ["Ge", 0.75, 0.0, 0.166], ["Ge", 0.5, 0.75, 0.166], ["Ge", 0.75, 0.5, 0.166], ["Ge", 0.125, 0.125, 0.1245], ["Ge", 0.375, 0.375, 0.1245], ["Ge", 0.125, 0.625, 0.1245], ["Ge", 0.375, 0.875, 0.1245], ["Ge", 0.625, 0.125, 0.1245], ["Ge", 0.875, 0.375, 0.1245], ["Ge", 0.625, 0.625, 0.1245], ["Ge", 0.875, 0.875, 0.1245], ["Ge", 0.9991, 0.0024, 0.082], ["Ge", 0.2455, 0.2495, 0.0841], ["Ge", 0.9922, 0.5065, 0.0823], ["Ge", 0.2485, 0.7524, 0.0822], ["Ge", 0.4967, 0.0047, 0.0825], ["Ge", 0.7485, 0.2497, 0.0824], ["Ge", 0.4988, 0.5069, 0.0824], ["Ge", 0.7476, 0.749, 0.0814], ["Ge", 0.1164, 0.3736, 0.0452], ["Ge", 0.3626, 0.1244, 0.0409], ["Ge", 0.1209, 0.874, 0.0401], ["Ge", 0.3746, 0.633, 0.0392], ["Ge", 0.6215, 0.3776, 0.0422], ["Ge", 0.8724, 0.1253, 0.0396], ["Ge", 0.622, 0.879, 0.0418], ["Ge", 0.8663, 0.6242, 0.0357], ["Ge", 0.9799, 0.2731, 0.001], ["Ge", 0.2543, 0.986, 0.9971], ["Ge", 0.9823, 0.7681, 0.9968], ["Ge", 0.2533, 0.4852, 0.0069], ["Ge", 0.468, 0.2761, 0.006], ["Ge", 0.7673, 0.978, 1.0], ["Ge", 0.4777, 0.7856, 0.9983], ["Ge", 0.7567, 0.4738, 0.9952], ["O", 0.2936, 0.2867, 0.5389], ["O", 0.6204, 0.6354, 0.4231], ["O", 0.5574, 0.7477, 0.7147], ["Zn", 0.932, 0.8231, 0.5674], ["O", 0.7881, 0.912, 0.7703], ["Zn", 0.0501, 0.2008, 0.6913], ["Zn", 0.0293, 0.8732, 0.8493], ["O", 0.1952, 0.5195, 0.961], ["Zn", 0.5288, 0.6509, 0.9113], ["O", 0.7466, 0.4705, 0.6244], ["O", 0.6163, 0.8496, 0.5761], ["O", 0.1321, 0.6263, 0.4323], ["O", 0.1348, 0.1379, 0.5987], ["O", 0.389, 0.8137, 0.5519], ["O", 0.518, 0.8818, 0.6418], ["O", 0.5228, 0.2312, 0.9607], ["Zn", 0.261, 0.6047, 0.7064], ["O", 0.0415, 0.4151, 0.5506], ["Zn", 0.7151, 0.8176, 0.7228], ["O", 0.2867, 0.5124, 0.5028], ["Zn", 0.0754, 0.5813, 0.9231], ["Zn", 0.3431, 0.3646, 0.6893], ["Hf", 0.4692, 0.9694, 0.588], ["O", 0.4783, 0.6062, 0.6142], ["Zn", 0.747, 0.3662, 0.577], ["Zn", 0.2998, 0.5838, 0.6254], ["O", 0.9456, 0.095, 0.7188], ["O", 0.4961, 0.3509, 0.6618], ["O", 0.3864, 0.5154, 0.7297], ["Zn", 0.7661, 0.5316, 0.8913], ["O", 0.6953, 0.4187, 0.8501], ["O", 0.5062, 0.4735, 0.4617], ["Zn", 0.6023, 0.1339, 0.5014], ["Zn", 0.5397, 0.594, 0.7387], ["O", 0.6118, 0.604, 0.5288], ["Zn", 0.2148, 0.4347, 0.5455], ["O", 0.7001, 0.4837, 0.9469], ["Zn", 0.562, 0.4611, 0.6232], ["O", 0.3644, 0.3852, 0.9889], ["Zn", 0.2519, 0.6818, 0.8613], ["O", 0.2012, 0.535, 0.8846], ["Zn", 0.1932, 0.6409, 0.4918], ["O", 0.3057, 0.7268, 0.8056], ["Hf", 0.7025, 0.8962, 0.6279], ["O", 0.881, 0.881, 0.9833], ["Zn", 0.3164, 0.457, 0.924], ["O", 0.9619, 0.7305, 0.8297], ["O", 0.8193, 0.7893, 0.5291], ["Zn", 0.8845, 0.7609, 0.7825], ["O", 0.205, 0.6093, 0.5798], ["Zn", 0.9672, 0.5592, 0.8382], ["Zn", 0.4084, 0.4186, 0.7762], ["O", 0.4867, 0.0322, 0.5321], ["O", 0.5838, 0.3258, 0.587], ["O", 0.2876, 0.8518, 0.7363], ["Zn", 0.3784, 0.3742, 0.4871], ["O", 0.8376, 0.7043, 0.7313], ["O", 0.3364, 0.9774, 0.8219], ["Zn", 0.4248, 0.1854, 0.9139], ["O", 0.4485, 0.0173, 0.9006], ["O", 0.032, 0.0225, 0.8157], ["Zn", 0.8946, 0.0891, 0.4915], ["O", 0.2891, 0.7759, 0.4639], ["O", 0.4155, 0.9987, 0.4483], ["Zn", 0.3832, 0.1237, 0.7332], ["O", 0.2075, 0.2401, 0.8102], ["Zn", 0.9857, 0.1218, 0.8597], ["O", 0.7074, 0.0199, 0.9548], ["O", 0.937, 0.4996, 0.8949], ["O", 0.0872, 0.8649, 0.5817], ["O", 0.8433, 0.1937, 0.885], ["Zn", 0.9324, 0.7883, 0.4838], ["O", 0.863, 0.9467, 0.6065], ["O", 0.5045, 0.9964, 0.751], ["O", 0.551, 0.7702, 0.9529], ["O", 0.1276, 0.1117, 0.4294], ["Zn", 0.7828, 0.0934, 0.5752], ["Zn", 0.5858, 0.3329, 0.711], ["O", 0.0276, 0.2432, 0.9537], ["O", 0.4159, 0.1414, 0.6072], ["Zn", 0.1674, 0.009, 0.564], ["O", 0.2801, 0.2614, 0.4591], ["Zn", 0.0156, 0.2559, 0.5933], ["O", 0.5594, 0.2536, 0.8841], ["O", 0.3209, 0.7121, 0.6654], ["O", 0.6698, 0.6613, 0.8776], ["Zn", 0.1689, 0.2566, 0.7571], ["O", 0.0461, 0.7382, 0.9503], ["Zn", 0.3002, 0.8741, 0.675], ["Hf", 0.4022, 0.8745, 0.7817], ["O", 0.8755, 0.3784, 0.9844], ["Zn", 0.6135, 0.4348, 0.5092], ["Zn", 0.0728, 0.4287, 0.6754], ["O", 0.8719, 0.5204, 0.7872], ["O", 0.9555, 0.9554, 0.4601], ["O", 0.0405, 0.8519, 0.7513], ["O", 0.7863, 0.4456, 0.5253], ["Zn", 0.5161, 0.4089, 0.8568], ["Zn", 0.2383, 0.78, 0.5786], ["Zn", 0.9406, 0.9981, 0.7665], ["Zn", 0.7937, 0.1017, 0.6964], ["O", 0.9806, 0.2974, 0.6482], ["O", 0.2913, 0.2881, 0.9061], ["O", 0.2288, 0.48, 0.6645], ["O", 0.4164, 0.7353, 0.8762], ["Zn", 0.7146, 0.2473, 0.8524], ["O", 0.434, 0.284, 0.7384], ["O", 0.369, 0.8887, 0.982], ["Zn", 0.5271, 0.9526, 0.6954], ["O", 0.6263, 0.1203, 0.4389], ["Zn", 0.8219, 0.3535, 0.6605], ["Zn", 0.0393, 0.4831, 0.7647], ["O", 0.1875, 0.0269, 0.9518], ["O", 0.899, 0.6373, 0.584], ["Zn", 0.5605, 0.0723, 0.8606], ["O", 0.1811, 0.8367, 0.8788], ["Zn", 0.0933, 0.8941, 0.9253], ["O", 0.9714, 0.9747, 0.8945], ["Hf", 0.8513, 0.6221, 0.6397], ["Zn", 0.4746, 0.6667, 0.8278], ["Hf", 0.2032, 0.367, 0.8498], ["O", 0.8625, 0.2434, 0.5667], ["Zn", 0.2, 0.0697, 0.8081], ["O", 0.6779, 0.9489, 0.8807], ["O", 0.7485, 0.0511, 0.5197], ["Hf", 0.3861, 0.9089, 0.4977], ["O", 0.5556, 0.8248, 0.8081], ["Zn", 0.1448, 0.9658, 0.7246], ["Zn", 0.6622, 0.8069, 0.8528], ["O", 0.1456, 0.9748, 0.6675], ["O", 0.5528, 0.8382, 0.489], ["Zn", 0.4467, 0.2497, 0.5595], ["O", 0.1124, 0.6204, 0.7362], ["Zn", 0.1763, 0.7454, 0.7694], ["Zn", 0.5722, 0.2127, 0.6329], ["O", 0.4776, 0.4874, 0.91], ["O", 0.91, 0.5054, 0.6821], ["O", 0.2993, 0.9429, 0.607], ["Zn", 0.7823, 0.6202, 0.5402], ["Hf", 0.2641, 0.1052, 0.6394], ["Zn", 0.6804, 0.8906, 0.5226], ["O", 0.6662, 0.4646, 0.7358], ["Zn", 0.0285, 0.8979, 0.6355], ["O", 0.0968, 0.4662, 0.8171], ["O", 0.7894, 0.7419, 0.4564], ["Zn", 0.6129, 0.6872, 0.4787], ["O", 0.9863, 0.4486, 0.4631], ["Zn", 0.8122, 0.0272, 0.9074], ["Zn", 0.0004, 0.7305, 0.7102], ["O", 0.3685, 0.4101, 0.8303], ["O", 0.7169, 0.7262, 0.6452], ["Zn", 0.5777, 0.9283, 0.9287], ["O", 0.7067, 0.9575, 0.6861], ["O", 0.7086, 0.2374, 0.6794], ["O", 0.8155, 0.2452, 0.4664], ["O", 0.2189, 0.0945, 0.7505], ["Zn", 0.5175, 0.6986, 0.5658], ["Zn", 0.3438, 0.9012, 0.8757], ["O", 0.2431, 0.0095, 0.5149], ["O", 0.0242, 0.1948, 0.5063], ["O", 0.0681, 0.3531, 0.7291], ["O", 0.6437, 0.131, 0.8173], ["O", 0.5422, 0.551, 0.7961], ["Hf", 0.9348, 0.3473, 0.5078], ["Zn", 0.2017, 0.1757, 0.5036], ["Zn", 0.8206, 0.5331, 0.7308], ["Zn", 0.6496, 0.9966, 0.7855], ["Zn", 0.5869, 0.3633, 0.9303], ["Zn", 0.9435, 0.3247, 0.9071], ["O", 0.5322, 0.2862, 0.5086], ["O", 0.9746, 0.7451, 0.6557], ["O", 0.08, 0.2548, 0.8777], ["O", 0.378, 0.0351, 0.6826], ["Zn", 0.7039, 0.4889, 0.798], ["O", 0.2202, 0.2307, 0.6771], ["Zn", 0.1642, 0.1883, 0.9261], ["O", 0.049, 0.6986, 0.5121], ["Zn", 0.5018, 0.714, 0.6602], ["Zn", 0.0452, 0.5939, 0.5579], ["O", 0.6399, 0.0638, 0.6081]]}, "definitions": "The barrier for holes is the channel's valence edge less the insulator's, and that for electrons is the insulator's conduction edge less the channel's. By our own rule, the glass's valence edge passes over one filled level for every 20 anions, which in oxides usually puts it 0.2 to 0.7 eV under the highest, and with nitrogen can put it further. Its conduction edge passes over up to as many empty levels that are spread over fewer than ten atoms.", "run_times": ["r²SCAN and HSE06 on the channel's crystal in our DFT code (8 atoms): 44 s on 16 vCPUs (Intel Xeon).", "melt, quench and vibrations of the glass with PET-MAD, 6 runs (134 atoms): 1,139 to 3,505 s each on 4 vCPUs (AMD EPYC, Intel Xeon).", "r²SCAN relaxation of the glass in our DFT code, 6 runs (134 atoms): 157 to 312 s each on 16 vCPUs (AMD EPYC, Intel Xeon).", "levels of the glass in our DFT code, once with HSE06 and twice with dielectric-dependent PBE0, 6 runs (134 atoms): 590 to 1,061 s each on 16 vCPUs (AMD EPYC, Intel Xeon).", "melt and quench of the insulator on the channel with PET-MAD, 10 runs (268 atoms): 628 to 1,783 s each on 16 vCPUs (AMD EPYC, Intel Xeon).", "r²SCAN relaxation of the stack in our DFT code, 10 runs (268 atoms): 298 to 1,654 s each on 16 vCPUs (AMD EPYC, Intel Xeon)."]}